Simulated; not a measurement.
{"formula": "Sr3In2Sn", "space_group": "Cmmm", "property": "orbital make-up of the electronic states", "method": {"name": "r²SCAN, with Löwdin's projections of the states", "program": "our DFT code", "known_error": "In our tests on 61 crystals, our DFT code and VASP agreed within 0.05 eV on a centre and 1 point on a share nine times in ten, but another choice of orbitals often changes a share by 10 to 60% of itself, and typically moves a centre by 0.1 eV, or by 0.3 for an early metal's d and 0.7 for a metal's p."}, "notes": ["Our DFT code projects the states on free atoms' orbitals, made orthogonal by Löwdin's method, and our own script averages over energy, so counts and shares are approximate.", "A shell's centre is the mean energy of the middle 80% of its filled states, over all its element's atoms, and its marks are the means around their 10% and 90% points. Its count includes its share of the bonds, so a formally empty shell has one too.", "Energies are from the Fermi level, and states are counted down to −17 eV. A shell may have gaps between its marks, so its centre is a mean and needn't be a level. Weight in a distant band can pull a mark far out, and the centre too.", "Densities of states are of both spins, and are converged to about 5%, except beside narrow peaks and in dips. Those at the Fermi level are averaged over about 0.1 eV, so beside a steep edge they take in its tail.", "The rest of the states lies in shells that aren't named, such as most elements' outer s, or in no orbital, as between the atoms. Most metals' empty p shells aren't projected on, so their neighbours' counts and shares take in part of that weight.", "The empty d shell of Sr is projected on for the shares, and not for the counts.", "The d shell of Sr is wide enough to take in part of the neighbours' states, so its weight at the Fermi level can be too high.", "These states are calculated without spin–orbit coupling, which would split In 5p and Sn 5p."], "values": {"filled_shells": {"In 5s": {"electrons_per_atom": 1.6, "centre_eV": -5.2, "lower_mark_eV": -6.3, "upper_mark_eV": -2.9}, "In 5p": {"electrons_per_atom": 2.6, "centre_eV": -1.33, "lower_mark_eV": -3.7, "upper_mark_eV": -0.4}, "Sn 5s": {"electrons_per_atom": 1.7, "centre_eV": -6.9, "lower_mark_eV": -7.6, "upper_mark_eV": -4.9}, "Sn 5p": {"electrons_per_atom": 3.7, "centre_eV": -1.45, "lower_mark_eV": -2.6, "upper_mark_eV": -0.4}}, "states_at_the_fermi_level_per_eV_per_atom": 0.3, "mean_states_per_eV_per_atom_in_ranges_from_the_fermi_level": {"−1.5 to 0 eV": 0.66, "−0.3 to 0 eV": 0.42, "0 to 0.3 eV": 0.35, "0 to 1.5 eV": 0.52}, "shares_at_the_fermi_level_percent": {"In 5p": 36, "Sr 4d": 30, "Sn 5p": 23, "In 5s": 5, "Sn 5s": 2, "the rest": 4}, "states_at_the_fermi_level_per_eV_per_atom_of_its_element": {"Sr 4d": 0.18, "In 5s": 0.047, "In 5p": 0.32, "Sn 5s": 0.028, "Sn 5p": 0.42}}, "structure": {"cell": {"a": 5.756, "b": 17.725, "c": 3.913}, "sites": [["Sr", "2a", 0, 0, 0], ["Sr", "4i", 0, 0.3405, 0], ["In", "4j", 0, 0.1814, 0.5], ["Sn", "2c", 0.5, 0, 0.5]], "relaxed_in": "r²SCAN", "starting_structure": "a calculated one from the Alexandria database"}, "ground_state": {"method": "r²SCAN", "program": "our DFT code", "energy_above_hull_meV_per_atom": 96, "magnetic_order": "none"}, "notes_on_the_results": {"notes": ["Within 1.5 eV of the Fermi level the density of states, per eV and atom and averaged over about 0.1 eV, is highest (0.97) at the lower end of that range. Within 1.5 eV of the Fermi level it is lowest (0.30) at the Fermi level."]}, "run_times": {"this_property": ["Our DFT code, r²SCAN single point with density of states, 2 runs (6 atoms, 441 k-points, 2,448-point k-mesh for the density of states): 23 to 28 s each on 16 vCPUs (AMD EPYC).", "Of these, the runs added for the analysis of the shells (methods run: r²SCAN) used 6.1 vCPU-minutes.", "Of these, the runs added for the analysis of the Fermi level (methods run: r²SCAN) used 7.5 vCPU-minutes.", "A calculation may also rest on runs that weren't added for it."]}}